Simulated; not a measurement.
{"formula": "Gd3Pt5", "space_group": "P-62m", "property": "plasma frequency and Fermi velocity", "method": {"name": "r²SCAN", "program": "The DFT code and BoltzTraP2 26.3.1", "known_error": "In our tests on 28 metals, its plasma frequencies missed the measured ones by 13% in the median and were mostly too high, most of all in the magnets Fe and FeSn, at 1.7 and 2.6 times the measured."}, "notes": ["BoltzTraP2 interpolated the bands from 2056 irreducible k-points. The sums over the Fermi surface are at 300 K, without spin–orbit coupling. The plasma frequency is Drude's, unscreened. All electrons are taken to have one mean free path λ, which isn't calculated. Correlations that make electrons heavier are left out.", "These are the figures of the magnetic order that is given, and can change much with that order.", "The remaining notes are on the crystal's structure and ground state.", "r²SCAN can choose the wrong magnetic order in a metal."], "caution": "The crystal's structure or ground state is in some doubt; see the notes after the results.", "structure": {"cell": {"a": 7.002, "c": 3.882}, "sites": [["Gd", "3f", 0.3661, 0, 0], ["Pt", "2d", "1/3", "2/3", 0.5], ["Pt", "3g", 0.7738, 0, 0.5]], "relaxed_in": "r²SCAN", "starting_structure": "a calculated one, made by putting other elements into a structure from the Materials Project or the Crystallography Open Database and relaxing it with the learned potential PET-OMat"}, "values": {"plasma_frequency_eV": 2.89, "rms_fermi_velocity_1e5_m_per_s": 4.4, "resistivity_times_mean_free_path_1e-16_ohm_m2": 28.0, "lowest_plasma_frequency_eV": 2.53, "highest_plasma_frequency_eV": 3.5, "resistivity_times_mean_free_path_along_best_axis_1e-16_ohm_m2": 21.2, "resistivity_times_mean_free_path_along_worst_axis_1e-16_ohm_m2": 33.4}, "ground_state": {"method": "r²SCAN", "program": "dft", "energy_above_hull_meV_per_atom": 0, "magnetic_order": "antiferromagnetic", "kind_of_order_is_decided_in_this_method": false}, "notes_on_the_results": {"notes": ["The plasma frequency is 2.53 eV in the ab plane and 3.50 along c, with a root mean square of 2.89. On their own k-mesh, these sums have 0.34 states per eV and atom at the Fermi level.", "The resistivity times λ is 33.4 × 10⁻¹⁶ Ω m² in the ab plane and 21.2 along c, with a harmonic mean of 28.0.", "The remaining notes are on the crystal's structure and ground state.", "The magnetic order is undecided, since the lowest states are too close to rank with confidence."]}, "run_times": {"this_property": ["r²SCAN single point with band energies, 16 runs (16 atoms, 7×7×7 k-mesh, spin-polarised): from 1.7 min (bands at 51 k-points) to 7.0 min (bands at 343 k-points) on 16 vCPUs (Intel Xeon), summing to 73 min.", "BoltzTraP2, band interpolation and Boltzmann transport, 5 runs (16 atoms, 16 bands): from 5 s (51 irreducible k-points) to 26 s (2,056 irreducible k-points) on 4 vCPUs (AMD EPYC), summing to 52 s.", "Together these used 19 vCPU-hours."]}}